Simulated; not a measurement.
{"formula": "Ga2Al2Sn", "space_group": "I4/mmm", "property": "optical response and colour of a metal", "method": {"name": "r²SCAN", "program": "dft", "known_error": "In our tests on 21 metals, its reflectance near 633 nm missed the measured one by 4 percentage points in the median, but by 19 to 28 in copper, TiN and AuAl₂, and in an earlier test by 38 in VN."}, "notes": ["The spectrum is that of independent particles, without local fields or spin–orbit coupling. The free electrons' damping isn't calculated, but taken as 0.1 eV. The transitions between bands are smeared by 0.1 eV, and their lifetimes, which would smooth peaks and dips, are left out.", "A reflectance is a flat surface's at normal incidence, and the colour is that of its mirror reflection in daylight. They and ε are means over polarisations. The film is free-standing and has that mean ε, and the sunlight is AM1.5G. The sphere is far smaller than the wavelength, and a value for a range is a mean over photon energy.", "The lowest plasmon is taken as the first energy at which ε₁ rises through zero with an ε₂ under 2, or under 5 if that zero is sharp. The strongest peak of energy loss can lie far higher. Over 8 eV ε₁ often grazes zero, so the plasmon can be many eV wide, and another zero could have counted. Its energy hasn't been tested against measurement.", "The remaining notes are on the crystal's structure and ground state.", "r²SCAN puts grey tin, the reference for Sn, about 0.1 eV per atom too far below white tin, the metal (against the real difference in Mehl et al., arXiv:2010.07168). So a metal's formation energy can be about 0.1 eV too high for each Sn atom, as our fit to measured intermetallics also finds, with a wide scatter. That changes its energy above the hull only where elemental Sn is a competing phase."], "values": {"unscreened_plasma_energy_of_free_electrons_eV": 7.15, "least_unscreened_plasma_energy_over_polarisations_eV": 6.01, "polarisation_of_plasmon_and_onset": "across c", "lowest_plasmon_eV": 14.14, "interband_onset_eV": null, "reflectance_percent": {"450 nm": 82, "550 nm": 83, "633 nm": 80, "650 nm": 80}, "permittivity_at_633_nm": {"ε1": -35, "ε2": 50}, "interband_ε2": {"0.5 eV": 53, "0.75 eV": 70, "1 eV": 111, "1.25 eV": 76, "1.5 eV": 72, "2 eV": 48, "3 eV": 14, "5 eV": 2.4}, "plasmonic_quality_−ε1/ε2_at_633_nm": 0.7, "colour_CIELAB": {"L*": 93, "a*": -1, "b*": 0, "C*": 1}, "sunlight_absorbed_by_an_opaque_piece_percent": 20, "daylight_through_a_10_nm_film_percent": 7, "width_of_hyperbolic_range_eV": 0.0, "absorption_of_a_small_sphere_in_water_um2_per_um3": {"400 to 700 nm": 4.6, "700 to 1350 nm": 1.7}, "mean_interband_ε2_from_800_to_2500_nm": 80}, "structure": {"cell": {"a": 4.245, "c": 11.026}, "sites": [["Ga", "4e", 0, 0, 0.3893], ["Al", "4d", 0, 0.5, 0.25], ["Sn", "2a", 0, 0, 0]], "relaxed_in": "r²SCAN", "starting_structure": "a calculated one from the Alexandria database"}, "ground_state": {"method": "r²SCAN", "program": "dft", "energy_above_hull_meV_per_atom": 131, "magnetic_order": "none"}, "notes_on_the_results": {"notes": ["The free electrons' plasma energy is 7.15 eV (7.7 across c and 6.0 along c). The plasmon is given for light polarised across c, where the crystal conducts best. With the transitions between bands, the lowest plasmon lies at 14.14 eV, where that polarisation's ε₁ rises through zero and ε₂, with the free electrons' part, is 0.11.", "Up to 8 eV, the mean ε₂ of the transitions between bands has a local peak of 111 at 1.0 eV. For light polarised across c, the ε₂ of the transitions between bands is already over 1 at 0.3 eV, the lowest energy that is looked at, so no onset is given. A clear window, in which it stays under 1 just above the plasmon, is looked for only where the plasmon lies under 5 eV.", "At 633 nm, depending on the polarisation, it reflects 82% across c and 75% along c, a contrast of 7 points.", "The absorption of a small sphere of it in water has no strong, clear peak between 0.5 and 5 eV, but rises to 41 μm² per μm³ by 5 eV. The sphere's plasmon needs ε₁ near −3.5 and a small ε₂.", "From 0.74 eV to 1.07 eV, ε₁ is negative for one polarisation and positive for another, and that is the widest of several such stretches. But to count as hyperbolic it has to be larger in size than ε₂ in both, and no such range is 0.05 eV wide. Within that stretch it comes nearest at 1.00 eV, where ε is −22 + 124i across c and 19 + 98i along c."]}, "run_times": {"this_property": ["r²SCAN single point with independent-particle optics (5 atoms, 576 k-points, 55 bands, k·p interpolation between the k-points): 99 s on 4 vCPUs (Intel Xeon)."]}}